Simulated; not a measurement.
{"fragment": "SiH4", "formula": "SiH4", "covered_by": "CH3O*, 12 in the cell, or 7.9 a nm²", "face": "TaSi₂(10-12)", "about": "Part of a network of reactions for the thermal atomic layer deposition of TaSi2 on itself. The slab was cut from the crystal at rev-vdW-DF2's lattice (a = 4.800, c = 6.586 Å), and is 7.6 Å thick, with its lowest 52% of atoms held and Si outermost. In rev-vdW-DF2 it had the lowest surface energy of 24 endings of 6 low-index faces that aren't polar, each in its smallest cell, at chemical potentials midway between those of the film's equilibria with its two neighbouring solids. In rev-vdW-DF2's tests of this slab with Cl, CO and an adatom, a finer k-mesh than the energies' moved an energy of adsorption by up to 0.009 eV (0.6%), a wider cell (where the site was the same) by 0.01 eV (0.7%), and more held layers by 0.06 eV (3.8%), where the percentages are of those energies' mean size.", "method": "Plane-wave PAW DFT in our DFT code. rev-vdW-DF2 made the structures and vibrations, from starts that learned potentials proposed, and r²SCAN+rVV10, optB88-vdW and RPBE are single points on those structures. optB88-vdW is close kin to rev-vdW-DF2, so their agreement shows little. RPBE has no dispersion, so it binds large fragments too weakly, to the slab and to each other. A star marks what is adsorbed. Energies are electronic, with no zero-point energy unless they say so. PET-MAD ran with D3 dispersion. The slab is Ta27Si60, with its lowest 45 atoms held, in a cell of 1.53 nm² by 27.5 Å, with a dipole correction. Its k-mesh is 2×2 shifted for structures and 3×3 shifted for energies, which are extrapolated from a Gaussian smearing of 0.2 eV. Each energy had a search for lower electronic states. rev-vdW-DF2's also tested for a magnet, and the other methods have spin only where it found one. In a bond or a structure the slab's atoms are marked (s) and the layer's (l), and z is from the slab's highest atom under the layer alone. Atoms count as bonded within 1.22 times the sum of their covalent radii plus 0.1 Å, and hollows of different stacking aren't told apart. Wavenumbers are with the slab held still, so by the reduced mass the stretch of a bond to one of its atoms is too low, by up to about half where that atom is much the lighter. The layer is held still too, so the stretch of a heavy atom's bond to one of its light atoms can be several times too low. The layer's copies are spectators, and whatever the equation names is added to them. Every structure has that same count, which stay whole on the slab but are arranged anew, and its energy is taken against the layer alone, as its own search arranged it, which needn't be the lowest way. What is added can squeeze the spectators into the rest of a small cell, which can cost more than on a wide face at this coverage. Only a metal atom that is added, bare or in a complex, may bond to spectators, and not if one of its ligands is their like. Any other bond to one counts as another species, and so as another step. Whether such a layer would form, or last at a process's temperature, isn't tested here.", "the_layer_alone_in_rev-vdW-DF2": {"copies_by_their_bonds": {"O to 1 Si and 1 Ta": 7, "O to 1 Si": 5}, "it_rebuilds_the_face": "It moves atoms of the slab by up to about 1.5 Å."}, "known_errors": ["Against 9 binding energies of H, O and small molecules on Ru, Rh and Ir, derived from measurements, the mean absolute error was 0.33 eV (29% of the mean size) in rev-vdW-DF2, 0.49 (43%) in r²SCAN+rVV10, 0.33 (29%) in optB88-vdW and 0.29 (25%) in RPBE. In rev-vdW-DF2, all of them were too strong. RPBE's error is mostly that of NH₃ and two alkanes, which it binds too weakly or not at all. In rev-vdW-DF2, 7 differences between them of over 0.2 eV (0.61 on average) were 25% off, and 100% had the right sign. So rev-vdW-DF2 missed our pass mark (0.2 eV and 25%, with differences under 50% off and 85% right in sign). Trends between faces are barely tested. No measured case had a halogen, a precursor or a large ligand, or was on Mo or a compound.", "That check is of clean faces. Among spectators only two values were checked, water's binding among O on Ru and CO's barrier to burning among O on Rh (with 0.44 of a layer, against the measured 0.5), and the mean absolute error was 0.18 eV (20% of the mean size) in rev-vdW-DF2, 0.33 (37%) in r²SCAN+rVV10, 0.18 (21%) in optB88-vdW and 0.27 (30%) in RPBE. These are too few for a pass.", "A lower arrangement may exist. A fragment that is no step's reactant has seldom had such a start.", "Of 161 random states and tops on covered faces, a search twice as long from another seed found one lower by over 0.1 eV for 29 (18%), by 1.12 eV at most, and only a higher one for 25. It found one for 1 of the 2 that had none.", "In 14 random cases with no spin in the narrower cells, VASP's r²SCAN+rVV10 gave the saddles' heights over their two ends within 0.008 eV of this program's on average (1.0% of their mean size), and 0.04 eV at worst."], "search": "The learned potential PET-MAD relaxed 112 starts, and then 64 changes to the lowest. The starts brought the free molecule down onto the layer or into a hole in it, or took its poses from the clean face, so a lower form may lie behind a barrier. One more had DFT's state on the clean face, held while the spectators settled. Some were set aside, as it broke up (23 starts); one of the slab's atoms left its site (5 starts); two spectators came within bonding distance (3 starts); a spectator rose out of contact with the slab (1 start). Another learned potential relaxed the lowest again. DFT relaxed 7 of the proposed structures.", "reaction": "SiH4(g) → SiH4*", "its_energy_eV": {"covered": {"rev-vdW-DF2": -0.2, "r²SCAN+rVV10": -0.2, "optB88-vdW": -0.28, "RPBE": 0.12, "range": "0.40 eV, 200% of their mean size (0.08 eV without RPBE)", "signs": "differ, but only by RPBE's"}, "clean": {"rev-vdW-DF2": -0.81, "r²SCAN+rVV10": -0.91, "optB88-vdW": -0.65, "RPBE": -0.19}}, "rise_from_the_clean_face_eV": {"rev-vdW-DF2": 0.61, "r²SCAN+rVV10": 0.71, "optB88-vdW": 0.37, "RPBE": 0.31, "range": "0.40 eV, 80% of their mean size (0.34 eV without RPBE)", "signs": "agree"}, "in_rev-vdW-DF2": {"bonded": "it lies clear of the slab", "bonded_on_the_clean_face": "Si to 1 Si and 2 Ta; H to 1 Ta (×2)", "bonds_to_the_slab_Å": "none, and the nearest contact is 4.46 Å", "own_bonds_Å": {"Si1–H2": 1.49, "Si1–H3": 1.49, "Si1–H4": 1.49, "Si1–H5": 1.49}, "bader_charge_e": 0.01, "bader_charges_e": {"Si1": 2.62, "H2": -0.66, "H3": -0.64, "H4": -0.66, "H5": -0.65}, "work_function_eV": {"the_layer_alone": 2.93, "with_it": 3.0}, "wavenumbers_cm-1": "41 51 62 122 127 162 880 884 888 945 951 2161 2170 2182 2188", "to_the_nearest_spectators_Å": ["H5–H(l) 3.05", "H3–H(l) 3.05", "Si1–H(l) 3.13"], "structure_Å": "Si1 0.00 0.00 4.30; H2 0.49 -0.10 5.71; H3 1.16 0.09 3.38; H4 -0.84 1.23 4.18; H5 -0.83 -1.19 3.98; H(l) -3.31 -1.64 2.26; H(l) 3.94 0.22 2.12; H(l) -1.17 0.33 1.42"}, "notes": ["SiH4* is bound differently on the clean face (Si to 1 Si and 2 Ta; H to 1 Ta (×2)), so the two faces' values are of unlike states."], "doubts": ["Some of these results are doubtful; see the notes after them."], "notes_on_the_results": {"doubts": ["SiH4*, with the layer, moves an atom of the slab by about 1.44 Å, so it doesn't simply lie on the face as that was cut.", "In rev-vdW-DF2 3 of 7 starts of SiH4* didn't stay as they were. The lowest of those became SiH3* + H*, 0.25 eV above the given state, which may be short-lived.", "On PET-MAD 30 of 112 starts of SiH4* broke up, so it may split where it reaches the slab, as most of those starts put it in a ready hole in the layer. Its state is only the lowest that stayed whole.", "In rev-vdW-DF2 2 of 4 starts of SiH4* on the clean face didn't stay as they were. The lowest of those became SiH3* + H*, 0.23 eV above the given state, which may be short-lived."]}, "run_times": ["a search for a fragment's layers with the learned potential PET-MAD (197 atoms): 11,168 s on 16 vCPUs (AMD EPYC).", "anneals by molecular dynamics, and relaxations with a learned potential, and not DFT (147 atoms): 72 s on one shared H100.", "relaxations with a learned potential, and not DFT, 2 runs (147 to 152 atoms): 2 to 4 s each on one shared H100.", "rev-vdW-DF2 relaxation of a slab in our DFT code, 12 runs (147 to 152 atoms): 157 to 1,385 s each on 16 vCPUs (AMD EPYC, Intel Xeon).", "rev-vdW-DF2 single point on a slab in our DFT code, with a search for lower electronic states, 6 runs (147 to 152 atoms): 39 to 899 s each on 16 vCPUs (AMD EPYC, Intel Xeon).", "a search for a fragment's poses with the learned potential PET-MAD (92 atoms): 251 s on 16 vCPUs (AMD EPYC).", "a search for a fragment's poses among spectators with the learned potential PET-MAD (152 atoms): 2,176 s on 16 vCPUs (AMD EPYC).", "a search for spectators' places around a held fragment with the learned potential PET-MAD (152 atoms): 769 s on 16 vCPUs (AMD EPYC).", "r²SCAN+rVV10 single point on a slab in our DFT code, with a search for lower electronic states, 3 runs (147 to 152 atoms): 220 to 424 s each on 16 vCPUs (AMD EPYC, Intel Xeon).", "optB88-vdW single point on a slab in our DFT code, with a search for lower electronic states, 3 runs (147 to 152 atoms): 89 to 282 s each on 16 vCPUs (AMD EPYC, Intel Xeon).", "RPBE single point on a slab in our DFT code, with a search for lower electronic states, 3 runs (147 to 152 atoms): 68 to 239 s each on 16 vCPUs (AMD EPYC, Intel Xeon).", "rev-vdW-DF2 force constants of an adsorbate by finite differences in our DFT code (152 atoms): 1,067 s on 16 vCPUs (Intel Xeon).", "rev-vdW-DF2 relaxation with a molecule's height held in our DFT code, with the learned potential PET-MAD choosing the steps (152 atoms): 330 s on 16 vCPUs (AMD EPYC)."]}